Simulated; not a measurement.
{"material": "amorphous Ta₈₄Ba₁₆ oxide", "nominal_atomic_percent": {"Ba": 4.91, "O": 69.33, "Ta": 25.77}, "how_its_cells_were_made": "The learned potential PET-MAD-S 1.6 cooled 6 melts of about 101 atoms (starting temperature 4300 to 4500 K) at 94 to 99 K/ps, with its pressure corrected to DFT's, to 45% of their starting temperature, and then to 300 K in a few ps. VASP, in r²SCAN+rVV10 without spin, then relaxed each glass's atoms and volume at 0 K. Springs kept the hot anions from pairing. So fast a quench leaves more disorder than a real glass has, and the composition may really crystallise or unmix.", "cell": "Number 6 of 6. One cell's values scatter about the glass's.", "atoms_in_the_cell": {"Ba": 5, "O": 70, "Ta": 26}, "structure": {"method": "A learned potential's quench, last relaxed in r²SCAN+rVV10 by our DFT code.", "cubic_cell_side_angstrom": 11.403, "positions_angstrom": {"Ba": [[10.63, 4.82, 10.16], [9.88, 0.78, 0.2], [4.39, 1.39, 8.27], [6.88, 9.78, 2.17], [3.91, 3.27, 3.61]], "O": [[8.09, 4.14, 8.66], [6.4, 3.47, 3.95], [10.14, 6.35, 4.41], [4.42, 1.33, 5.74], [2.17, 4.15, 0.13], [6.96, 10.54, 7.22], [10.7, 3.83, 3.82], [9.24, 9.51, 8.19], [4.65, 4.5, 10.52], [2.38, 9.26, 11.4], [2.48, 7.86, 5.66], [0.81, 1.94, 10.26], [3.55, 0.4, 3.06], [4.13, 8.74, 2.27], [8.18, 2.34, 2.58], [6.78, 8.36, 8.95], [11.05, 4.65, 7.46], [10.64, 2.69, 6.02], [7.99, 9.45, 10.8], [6.43, 7.47, 0.79], [6.61, 6.1, 9.66], [0.38, 8.15, 8.95], [8.92, 7.76, 2.77], [10.86, 9.13, 3.98], [0.29, 11.27, 4.86], [1.77, 2.57, 7.19], [10.96, 0.85, 2.71], [9.23, 10.56, 2.21], [5.6, 2.46, 1.43], [7.54, 4.16, 0.16], [0.78, 5.49, 5.61], [8.58, 0.49, 9.35], [5.61, 3.67, 8.12], [7.82, 7.59, 5.77], [6.46, 7.27, 3.45], [7.28, 0.46, 0.69], [11.17, 5.88, 1.86], [3.73, 6.59, 0.69], [5.32, 8.36, 6.86], [4.65, 10.94, 0.84], [11.17, 8.46, 1.07], [9.09, 1.0, 4.73], [2.08, 4.91, 8.89], [1.7, 10.12, 3.0], [1.71, 1.86, 4.65], [1.69, 2.53, 2.16], [1.88, 4.94, 3.26], [2.78, 10.46, 5.4], [0.29, 9.17, 6.5], [8.09, 5.14, 2.89], [8.5, 4.93, 5.71], [3.96, 6.77, 9.16], [10.87, 3.33, 0.89], [11.35, 10.23, 10.15], [1.85, 0.36, 1.1], [6.29, 2.23, 10.12], [5.51, 5.05, 1.99], [3.67, 1.66, 10.8], [7.27, 2.44, 6.21], [4.04, 6.37, 3.72], [1.19, 7.53, 3.64], [6.19, 0.6, 3.87], [1.37, 6.71, 10.82], [6.18, 5.8, 6.91], [5.5, 9.72, 4.69], [0.16, 0.19, 7.57], [9.19, 6.86, 10.74], [5.85, 11.16, 9.78], [8.24, 9.95, 4.68], [3.07, 4.96, 6.04]], "Ta": [[0.53, 1.41, 6.17], [7.43, 1.87, 4.33], [6.87, 9.23, 5.89], [7.55, 7.59, 10.66], [9.79, 10.82, 3.89], [11.01, 9.79, 8.25], [8.13, 6.6, 4.09], [0.73, 8.53, 10.82], [7.14, 4.12, 7.07], [3.12, 10.13, 1.53], [5.53, 7.07, 8.16], [0.34, 4.1, 2.3], [1.31, 9.21, 4.95], [2.43, 6.23, 4.63], [7.51, 10.49, 9.16], [1.31, 0.72, 3.1], [1.59, 4.45, 7.21], [2.04, 2.16, 0.11], [4.35, 11.28, 4.68], [10.41, 4.68, 5.53], [5.04, 6.84, 2.11], [10.82, 7.54, 2.71], [7.05, 3.77, 2.0], [5.7, 1.04, 0.12], [6.39, 4.1, 9.98], [3.04, 5.66, 10.62]]}}, "density": {"method": "The volume that VASP's r²SCAN+rVV10 gave after the learned potential's quench.", "known_error": "It was 4% from the measured density (root mean square) in 45 oxide glasses and dense films.", "g_per_cm3": 7.29}, "thermal_conductivity": {"method": "Calculated by the harmonic theory of Allen and Feldman, in r²SCAN+rVV10 without spin, by our plane-wave PAW DFT code. That relaxed the cell's atoms again at its volume, to 0.003 eV/Å, and found its force constants by perturbation theory, at 500 eV and Γ. They were interpolated to 4×4×4 wavevectors, with the long-ranged forces of the Born charges. A mode's diffusivity sums its couplings to the others by the heat flux, and we gave that sum's delta function a Gaussian's standard deviation of 1 meV, which is four spacings of the lower half of the modes. The modes have Bose–Einstein statistics, and the structure is frozen at every temperature. Anharmonicity, the long free paths of sound waves, any electrons' heat and a film's interfaces are left out.", "known_error": "It usually reads low, and it failed its check on films. For about 55 bulk oxide glasses at room temperature, it gave a median 0.8 of the measured value, and 0.65 to 1.1 for eight in ten. About a quarter of those were measured as diffusivities, which we multiplied by our own heat capacities. For 19 oxide and nitride films the median was 0.8 too, but that range was 0.5 to 1.6, and it predicted the changes between one laboratory's films no better than assuming none. In–Zn and In–Ga–Zn oxides read 0.45 to 0.75, and no oxide of Hf or Zr could be checked. Other temperatures are nearly unchecked, and the cold values can be much lower still, as Si₃N₄'s was at 100 K.", "at_300_k_w_per_m_k": 0.586, "along_x_y_and_z_at_300_k_w_per_m_k": [0.538, 0.625, 0.594], "by_temperature_w_per_m_k": {"100 K": 0.316, "150 K": 0.416, "200 K": 0.49, "250 K": 0.544, "300 K": 0.586, "400 K": 0.64, "500 K": 0.672, "600 K": 0.692}}, "dielectric_response": {"method": "Perturbation theory in r²SCAN+rVV10 by our DFT code, on a shifted 2×2×2 mesh, with the ions' part from the harmonic modes at Γ. One soft mode can dominate that part in a cell.", "known_error": "These weren't themselves checked against measurements. In 356 oxide cells both constants were a median 2% above those of a method in VASP, whose static constant erred by about 25% against measured oxides. That one was 1.6 to 1.8 times too high for five of nine films with much La or Zr, and only 0.4 to 0.6 of the four highest measured constants, those of Nb₂O₅, SrTa₂O₆, LaLuO₃ and a bismuth borate.", "electronic_dielectric_constant": 4.04, "static_dielectric_constant": 17.9, "mean_born_charges_e": {"Ba": 2.92, "O": -2.4, "Ta": 5.9}}, "run_times": ["r²SCAN+rVV10 relaxation, perturbation theory with a field and Allen–Feldman sums in our DFT code (101 atoms): 604 s on 16 vCPUs (AMD EPYC)."]}